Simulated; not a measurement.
{"formula": "C8H12Cl6N6O2Sn", "space_group": "P-1", "property": "electric field gradients and quadrupole couplings", "method": {"name": "r²SCAN+rVV10", "program": "dft", "known_error": "In our tests on 74 crystals, 83 quadrupole couplings of various elements lay typically 10% from the measured ones, and within 25% four times in five, though small ones can be far off."}, "notes": ["The gradients are for atoms at rest. Vzz is the tensor's principal value of largest size. A coupling is the size of eQVzz/h, for the isotope's tabulated quadrupole moment Q (Stone, IAEA, INDC(NDS)-0833, 2021). A site's number counts its element's sites in the structure's order.", "Spin–orbit coupling is left out, which can move the gradients at and beside Sn. In our tests it moved some heavy elements' by next to nothing, and Bi's in Bi₂Se₃ by over half.", "Our tests had no ²H, and no ¹⁴N in a molecule. Where water or a CH₃, NH₃ or NH₄ group turns, a measured coupling is an average, and can be far smaller.", "The remaining notes are on the crystal's structure and ground state.", "In a crystal of molecules, the gap in r²SCAN+rVV10 was typically 35 to 45% narrower than by G₀W₀ in our tests."], "caution": "Some of these results are doubtful; see the notes after them.", "values": {"sites": {"Sn": {"Vzz_1e21_V_per_m2": 2.84, "asymmetry": 0.69}, "C1": {"Vzz_1e21_V_per_m2": 2.16, "asymmetry": 0.8}, "C2": {"Vzz_1e21_V_per_m2": -3.84, "asymmetry": 0.85}, "C3": {"Vzz_1e21_V_per_m2": -3.1, "asymmetry": 0.98}, "C4": {"Vzz_1e21_V_per_m2": -1.42, "asymmetry": 0.48}, "O": {"Vzz_1e21_V_per_m2": -13.5, "asymmetry": 0.54, "isotope": "17O", "quadrupole_coupling_size_MHz": 8.35, "highest_NQR_line_MHz": 2.38}, "N1": {"Vzz_1e21_V_per_m2": -5.74, "asymmetry": 0.43, "isotope": "14N", "quadrupole_coupling_size_MHz": 2.83, "highest_NQR_line_MHz": 2.43}, "N2": {"Vzz_1e21_V_per_m2": -6.48, "asymmetry": 0.43, "isotope": "14N", "quadrupole_coupling_size_MHz": 3.2, "highest_NQR_line_MHz": 2.75}, "N3": {"Vzz_1e21_V_per_m2": -6.52, "asymmetry": 0.4, "isotope": "14N", "quadrupole_coupling_size_MHz": 3.22, "highest_NQR_line_MHz": 2.74}, "H1": {"Vzz_1e21_V_per_m2": 3.01, "asymmetry": 0.18, "isotope": "2H", "quadrupole_coupling_size_MHz": 0.208, "highest_NQR_line_MHz": 0.165}, "H2": {"Vzz_1e21_V_per_m2": 2.97, "asymmetry": 0.2, "isotope": "2H", "quadrupole_coupling_size_MHz": 0.205, "highest_NQR_line_MHz": 0.164}, "H3": {"Vzz_1e21_V_per_m2": 2.7, "asymmetry": 0.06, "isotope": "2H", "quadrupole_coupling_size_MHz": 0.187, "highest_NQR_line_MHz": 0.143}, "H4": {"Vzz_1e21_V_per_m2": 3.35, "asymmetry": 0.18, "isotope": "2H", "quadrupole_coupling_size_MHz": 0.232, "highest_NQR_line_MHz": 0.184}, "H5": {"Vzz_1e21_V_per_m2": 2.8, "asymmetry": 0.09, "isotope": "2H", "quadrupole_coupling_size_MHz": 0.194, "highest_NQR_line_MHz": 0.15}, "H6": {"Vzz_1e21_V_per_m2": 3.29, "asymmetry": 0.17, "isotope": "2H", "quadrupole_coupling_size_MHz": 0.227, "highest_NQR_line_MHz": 0.18}, "Cl1": {"Vzz_1e21_V_per_m2": 16.7, "asymmetry": 0.12, "Vzz_axis": "towards a neighbouring Sn", "isotope": "35Cl", "quadrupole_coupling_size_MHz": 33.0, "highest_NQR_line_MHz": 16.5}, "Cl2": {"Vzz_1e21_V_per_m2": 15.4, "asymmetry": 0.15, "Vzz_axis": "towards a neighbouring Sn", "isotope": "35Cl", "quadrupole_coupling_size_MHz": 30.4, "highest_NQR_line_MHz": 15.2}, "Cl3": {"Vzz_1e21_V_per_m2": 17.8, "asymmetry": 0.24, "Vzz_axis": "towards a neighbouring Sn", "isotope": "35Cl", "quadrupole_coupling_size_MHz": 35.1, "highest_NQR_line_MHz": 17.7}}}, "structure": {"cell": {"a": 6.862, "b": 6.942, "c": 9.144, "alpha": 100.68, "beta": 98.1, "gamma": 90.96}, "sites": [["Sn", "1a", 0, 0, 0], ["C", "2i", 0.0357, 0.664, 0.4095], ["C", "2i", 0.3309, 0.8149, 0.5616], ["C", "2i", 0.3538, 0.6043, 0.3281], ["C", "2i", 0.4459, 0.7275, 0.4619], ["O", "2i", 0.1419, 0.3715, 0.6088], ["N", "2i", 0.1326, 0.7873, 0.5343], ["N", "2i", 0.1544, 0.5805, 0.3074], ["N", "2i", 0.4548, 0.5117, 0.2265], ["H", "2i", 0.0465, 0.8461, 0.6127], ["H", "2i", 0.0795, 0.4923, 0.2129], ["H", "2i", 0.39, 0.9092, 0.6674], ["H", "2i", 0.3897, 0.419, 0.1323], ["H", "2i", 0.3958, 0.2533, 0.5173], ["H", "2i", 0.3961, 0.4694, 0.7553], ["Cl", "2i", 0.1635, 0.6906, 0.943], ["Cl", "2i", 0.1917, 0.0652, 0.2538], ["Cl", "2i", 0.2615, 0.1674, 0.9105]], "relaxed_in": "r²SCAN+rVV10", "starting_structure": "a measured one from the Crystallography Open Database"}, "ground_state": {"method": "r²SCAN+rVV10", "program": "dft", "energy_above_hull_meV_per_atom": 92, "magnetic_order": "none"}, "notes_on_the_results": {"notes": ["By Löwdin's projections, Cl1's p orbital along the axis of Vzz holds 1.63 electrons, and the two across it 1.93 each on average; Cl2's p orbital along the axis of Vzz holds 1.65 electrons, and the two across it 1.93 each on average; Cl3's p orbital along the axis of Vzz holds 1.62 electrons, and the two across it 1.94 each on average. These counts move charge from anions to cations, so they compare only between sites with like neighbours, and to about 0.03 electron. In our tests such counts followed large changes of a gradient, but not always those of about 10%.", "Where the asymmetry is near 1, Vzz's sign and axis say little."]}, "run_times": {"this_property": ["r²SCAN+rVV10 single point with electric field gradients (35 atoms, 100 k-points): 21 s on 16 vCPUs (Intel Xeon).", "r²SCAN+rVV10 single point (35 atoms, 100 k-points): 27 s on 16 vCPUs (Intel Xeon).", "Together these used 13 vCPU-minutes."]}}